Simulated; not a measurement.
{"formula": "La2Zn3", "space_group": "Cmcm", "property": "magnetic moments under pressure", "method": {"name": "r²SCAN, from cells of slightly less and more volume with the shape and atoms relaxed, at 0 K", "program": "dft", "known_error": "In our tests of r²SCAN on three strongly magnetic metals, the net moment's fall with pressure was within 12% of the measured one in two of them, but three times too small in YFe₂, and in 29 crystals whose d ln m/d ln V was 1 or more, another meta-GGA found no magnetic order in half, and typically differed by a factor of two in the rest."}, "caution": "Some of these results are doubtful; see the notes after them.", "structure": {"cell": {"a": 3.762, "b": 28.215, "c": 4.592}, "sites": [["La", "4c", 0, 0.0703, 0.25], ["La", "4c", 0, 0.7929, 0.25], ["Zn", "4c", 0, 0.3833, 0.25], ["Zn", "4c", 0, 0.4769, 0.25], ["Zn", "4c", 0, 0.6666, 0.25]], "relaxed_in": "r²SCAN", "starting_structure": "a calculated one from the Alexandria database"}, "values": {"log_moment_slope_with_log_volume": null, "hydrostatic_bulk_modulus_GPa": 41.5}, "ground_state": {"method": "r²SCAN", "program": "dft", "energy_above_hull_meV_per_atom": 34, "magnetic_order": "ferromagnetic", "kind_of_order_is_decided_in_this_method": false}, "notes_on_the_results": {"notes": ["With 2% less and more volume (steps of 0.02 in ln V), and the shape and atoms relaxed, in the same magnetic order, the pressure changes by +0.88 and −0.78 GPa, which is a bulk modulus of 41.5 GPa. Each 1% of volume changes a by 0.68%, b by 0.21% and c by 0.12%.", "The integral of the spin density's size, which is 0.10 μB per atom, changes by −15.02% when squeezed and by +44.62% when stretched. Those make no single slope, as where the spin state changes. The squeezed side alone gives a d ln m/d ln V of 7.51 and the stretched side 22.31, and neither counts as a result.", "The remaining notes are on the crystal's structure and ground state.", "The magnetic order is undecided, since a rougher run with opposed spins, which are slight within the atomic spheres, ended near or below parallel spins and wasn't followed up. DFT often gives a metal weak moments that the real one lacks, so this one's may not be real."]}, "run_times": {"this_property": ["r²SCAN relaxation in a fixed cell, 6 runs (10 atoms, 495 k-points, spin-polarised): from 74 s (2 steps) to 3.5 min (4 steps) on 16 vCPUs (AMD EPYC), summing to 14 min."]}}